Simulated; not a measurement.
{"formula": "Sr2ScSbO6", "space_group": "P2_1/c", "property": "spin–orbit splittings at the band edges", "method": {"name": "r²SCAN with spin–orbit coupling", "program": "dft", "known_error": "In our tests on 11 semiconductors with no atom heavier than tellurium, r²SCAN's split-off energies were typically 5% under the measured ones (in Carrier and Wei, arXiv:cond-mat/0403409), while its gaps are usually too narrow, and its spin splittings have had only one test against measurement (Sakano et al., arXiv:1205.3005)."}, "notes": ["The bands, and so the gap, were made self-consistent with spin–orbit coupling, with no atom moved.", "The crystal has an inversion, which with time reversal keeps every level twofold, so no band's spins are split.", "Coordinates of k are in the reciprocal axes of the conventional cell.", "The remaining notes are on the crystal's structure and ground state.", "The gap in r²SCAN is typically 20 to 30% too narrow, by our tests."], "values": {"r²SCAN_gap_without_the_coupling_eV": 4.54, "r²SCAN_gap_with_the_coupling_eV": 4.54, "valence_top_at": "near k = (0.01, 0, −0.36)", "conduction_bottom_at": "Γ", "valence_spin_splitting_meV": 0, "valence_spin_splitting_coefficient_α_eV_Å": 0, "conduction_spin_splitting_meV": 0, "conduction_spin_splitting_coefficient_α_eV_Å": 0}, "structure": {"cell": {"a": 5.7, "b": 5.689, "c": 9.848, "beta": 125.3}, "sites": [["Sr", "4e", 0.254, 0.0166, 0.7503], ["Sc", "2a", 0, 0, 0], ["Sb", "2d", 0.5, 0, 0.5], ["O", "4e", 0.2001, 0.0074, 0.2568], ["O", "4e", 0.2642, 0.7213, 0.0296], ["O", "4e", 0.3098, 0.2333, 0.0297]], "relaxed_in": "r²SCAN", "starting_structure": "a calculated one from the Materials Project"}, "ground_state": {"method": "r²SCAN", "program": "dft", "energy_above_hull_meV_per_atom": 0, "magnetic_order": "none"}, "notes_on_the_results": {"notes": ["Without the coupling, neither edge is a threefold level that lies clear of the other bands, so no split-off energy is given."]}, "run_times": {"this_property": ["r²SCAN+SOC single point with band energies (20 atoms, 36 k-points, with a search for the band edges): 11 min on 16 vCPUs (AMD EPYC)."]}}